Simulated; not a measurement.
{"material": "amorphous SiO₂/largely crystalline HfO₂ with an oxide layer of Zr, at 3.6×10¹⁴ cations/cm²", "family": "thinner and thicker dipole layers between amorphous silica and largely crystalline hafnia", "design": {"dopant": "Zr", "codopant": null, "share": 50, "cations": 4}, "added_cations_1e14_per_cm2": {"Zr": 3.63}, "method": "Learned potentials made this structure. NEP89 quenched the two films, and PET-MAD relaxed them, and then, with every mass set to 25 u, melted the middle of the stack at 5000 K, held it at 3200 K for 4.5 ps, cooled it to 1400 K in 9 ps and then to 100 K, and relaxed it. r²SCAN at 500 eV (PAW, Γ point, dipole correction) then relaxed it for up to 12 steps, towards 0.12 eV/Å. Atoms tagged 0 stayed where the potentials put them, and those tagged 2 moved as one body. The undoped stacks' and crystalline oxides' values were calculated beforehand in the DFT code, with the same PAW files. A threshold shift is the vacuum step of a blank, which is the same stack with a layer of HfO₂, less this stack's. The blank's layer has as many cations as this one. What HSE06 adds to the blank is taken from a blank with eight. No cell was tested for whether bonds still join the silica to the hafnia.", "check_against_measurements": "At this dose the method failed its check. With La, Al and Y, mean shifts from the blank were 0.165 V off, where predicting no shift gives 0.166, though the three came out in the measured order. From the stack with no layer, which wasn't the check's zero, they were 0.05 V off. The measured values were interpolated or scaled from other doses, and the other elements and quantities are unchecked at this one. No measured shift was compared for Zr.", "limits": "There is no silicon channel, gate metal or fixed charge, and the layer was put at the interface by hand. The potentials have no explicit long-range electrostatics. PET-MAD's energies favour large dipoles more than r²SCAN's do, so it probably exaggerates differences between layers. The slab's free faces can set its gap. The melt's height is fixed by an assumed volume for each oxide, which the added thickness mostly repeats.", "note": "This is one small glass. Its step scatters from glass to glass by 0.6 to 1.2 V, depending on the layer, so only the mean of many is a prediction. A state's shares are as the DFT code divides it among the atoms, and another division would give other shares.", "zero_of_the_shifts": "The blank only adds HfO₂ to HfO₂, which should shift nothing, yet its vacuum step lies 0.21 ± 0.05 V from that of the stack with no layer, for an unknown cause. So the zero of these shifts is unsure by about that much, and those from the blank were mostly more negative than the measured ones. This layer's mean shift is negative from the blank and positive from the stack with no layer, so the calculation doesn't show which way it moves a threshold.", "threshold_shift_of_all_cells_V": {"mean": -0.005, "standard_error": 0.066, "cells": 126, "mean_from_the_stack_with_no_layer": 0.207}, "r2SCAN": {"vacuum_step_hafnia_less_silica_eV": -0.765, "slab_gap_eV": 3.361, "highest_filled_state_shares": {"Si": 0.0, "O": 0.96, "Hf": 0.04, "Zr": 0.0}, "lowest_empty_state_shares": {"Si": 0.01, "O": 0.37, "Hf": 0.26, "Zr": 0.36}, "threshold_shift_V": -0.812, "largest_force_left_eV_per_angstrom": 0.095, "dopants": {"Zr": {"effective_coordination_number": 5.06, "oxygen_bond_angstrom": 2.063, "share_of_its_oxygens_on_Si": 0.5, "share_of_its_oxygens_on_Hf": 0.55}}, "Si_O_Si_bridges": 41, "oxygens_on_one_Si": 14, "O_O_bonds": 0}, "structure_from_the_learned_potentials": {"cell_angstrom": [10.5, 10.5, 28.0], "elements": "Si O O O O Si O Si O O O O O O O O Si O O O O Si Si O Si Si Si Si O O O O O O O O O Si O O O Si Si O O O Si O Si Si Si Si O O Si O O O O O O O Si Si O O Si Si O Si O O O O O O O Hf O O O O O O Hf Hf Hf Hf Hf Hf Hf O O Hf Hf Hf Hf Hf Hf Hf Hf Hf Hf O O O O O Hf O O O Hf O O Hf O O O O O O O O O O O O O Hf O O Hf O O O O O Hf O O O O O O O O O Zr Zr O Zr O Zr O O", "tags": "000001100110010111111111100010001000000110111110011101001001010011111110221112121112121112222121111112212212211121221112221222122211222211122112111111111111", "positions_angstrom": [[9.438, 1.567, 7.396], [3.667, 6.087, 7.555], [10.252, 8.343, 5.775], [7.912, 2.169, 7.548], [0.241, 3.894, 8.677], [0.12, 8.261, 12.26], [6.903, 0.778, 15.08], [0.986, 3.529, 7.303], [6.335, 0.138, 7.31], [5.771, 6.856, 12.191], [3.564, 0.31, 11.344], [3.45, 8.221, 9.078], [4.907, 9.695, 5.418], [1.778, 2.088, 10.642], [9.073, 8.654, 8.274], [0.504, 4.934, 12.828], [1.534, 5.766, 11.933], [6.012, 0.985, 11.769], [1.017, 5.616, 10.414], [4.706, 9.625, 13.386], [1.467, 7.377, 12.299], [6.06, 7.558, 10.765], [7.925, 10.16, 14.425], [9.721, 7.837, 13.571], [10.208, 4.98, 9.715], [6.342, 1.71, 7.665], [2.511, 9.424, 8.488], [1.383, 8.343, 5.979], [8.133, 7.446, 16.464], [2.467, 2.821, 7.426], [5.47, 8.047, 7.359], [5.261, 2.635, 6.849], [6.726, 3.576, 11.361], [9.355, 0.16, 6.615], [1.267, 4.969, 6.629], [10.402, 2.577, 6.54], [9.43, 6.233, 9.015], [3.481, 10.419, 5.83], [10.253, 1.352, 8.79], [1.638, 10.223, 9.575], [5.36, 6.636, 9.61], [2.72, 5.62, 6.309], [5.884, 0.652, 16.394], [9.186, 4.182, 10.677], [6.025, 1.942, 9.265], [5.484, 9.061, 10.884], [3.086, 1.852, 11.588], [7.583, 8.795, 6.03], [6.082, 9.27, 6.495], [5.822, 2.32, 10.827], [4.972, 10.212, 11.892], [9.022, 7.702, 9.575], [2.229, 6.995, 5.545], [0.527, 9.742, 12.929], [9.071, 9.065, 6.686], [2.196, 9.582, 5.26], [10.135, 0.783, 11.153], [1.453, 8.596, 7.585], [3.56, 4.339, 5.642], [7.592, 7.687, 10.302], [3.37, 10.364, 7.47], [9.992, 8.255, 10.788], [4.518, 7.212, 8.367], [3.714, 2.834, 6.329], [8.632, 3.303, 13.172], [8.026, 5.696, 12.508], [10.1, 0.645, 12.739], [8.149, 4.191, 11.919], [7.384, 3.248, 16.732], [0.734, 1.005, 10.001], [4.288, 2.83, 11.071], [3.457, 1.497, 5.399], [0.34, 9.695, 20.714], [3.844, 1.921, 20.922], [6.244, 5.829, 14.808], [8.567, 0.217, 13.059], [1.966, 4.291, 14.905], [7.343, 0.448, 22.302], [3.871, 0.52, 18.322], [7.338, 9.694, 20.715], [6.973, 0.665, 17.586], [6.341, 5.583, 17.688], [10.312, 0.822, 17.916], [5.59, 6.855, 22.733], [9.918, 6.363, 16.818], [3.842, 0.447, 22.301], [0.636, 3.096, 17.853], [7.385, 7.337, 18.28], [2.574, 5.88, 16.151], [2.091, 8.286, 21.198], [9.092, 3.039, 21.218], [9.089, 4.413, 22.687], [2.092, 1.598, 22.738], [7.445, 4.11, 18.638], [5.591, 8.285, 21.198], [0.176, 9.518, 18.669], [3.847, 2.442, 18.224], [8.683, 1.472, 16.865], [5.823, 4.34, 16.066], [3.923, 9.074, 18.381], [3.994, 8.688, 14.979], [7.34, 5.705, 22.312], [3.84, 5.706, 22.312], [3.686, 6.697, 14.48], [9.09, 6.854, 22.733], [5.59, 9.66, 22.665], [4.902, 1.983, 16.278], [2.089, 4.413, 22.687], [5.592, 3.037, 21.219], [2.148, 2.966, 19.137], [5.656, 8.238, 18.97], [2.211, 2.266, 16.744], [0.34, 5.704, 22.311], [3.92, 4.362, 16.8], [3.839, 4.445, 20.733], [0.342, 0.448, 22.301], [9.141, 2.963, 18.756], [10.01, 2.851, 16.131], [0.997, 6.915, 15.408], [0.34, 4.446, 20.731], [5.591, 4.413, 22.686], [7.341, 4.447, 20.732], [0.083, 8.394, 17.032], [0.341, 1.924, 20.922], [9.094, 9.658, 22.666], [2.09, 6.854, 22.731], [9.196, 10.286, 15.523], [3.841, 7.169, 20.916], [0.34, 7.168, 20.914], [9.091, 8.284, 21.198], [8.767, 5.769, 18.442], [0.979, 5.084, 17.386], [2.093, 3.037, 21.218], [9.092, 1.597, 22.74], [7.341, 7.168, 20.915], [7.343, 1.923, 20.924], [4.806, 3.806, 14.293], [9.23, 5.42, 15.196], [3.171, 2.752, 14.99], [5.594, 1.598, 22.74], [2.092, 9.66, 22.666], [3.07, 5.317, 12.073], [8.995, 8.463, 19.059], [3.836, 9.694, 20.713], [2.888, 2.036, 13.186], [7.249, 8.727, 14.241], [3.507, 7.642, 16.87], [0.23, 1.763, 13.674], [10.284, 3.713, 14.201], [4.672, 5.526, 13.16], [2.266, 9.557, 15.145], [7.927, 6.774, 14.185], [5.058, 9.735, 16.377], [0.45, 8.871, 15.101], [2.027, 8.717, 19.017], [5.637, 3.127, 18.996]]}, "structure_after_r2SCAN": {"cell_angstrom": [10.5, 10.5, 28.0], "elements": "Si O O O O Si O Si O O O O O O O O Si O O O O Si Si O Si Si Si Si O O O O O O O O O Si O O O Si Si O O O Si O Si Si Si Si O O Si O O O O O O O Si Si O O Si Si O Si O O O O O O O Hf O O O O O O Hf Hf Hf Hf Hf Hf Hf O O Hf Hf Hf Hf Hf Hf Hf Hf Hf Hf O O O O O Hf O O O Hf O O Hf O O O O O O O O O O O O O Hf O O Hf O O O O O Hf O O O O O O O O O Zr Zr O Zr O Zr O O", "tags": "000001100110010111111111100010001000000110111110011101001001010011111110221112121112121112222121111112212212211121221112221222122211222211122112111111111111", "positions_angstrom": [[9.438, 1.567, 7.396], [3.667, 6.087, 7.555], [10.252, 8.343, 5.775], [7.912, 2.169, 7.548], [0.241, 3.894, 8.677], [0.202, 8.089, 12.218], [7.024, 0.468, 15.008], [0.986, 3.529, 7.303], [6.335, 0.138, 7.31], [5.785, 6.659, 12.126], [3.631, 0.2, 11.265], [3.45, 8.221, 9.078], [4.907, 9.695, 5.418], [1.811, 2.026, 10.632], [9.073, 8.654, 8.274], [0.621, 4.721, 12.8], [1.618, 5.599, 11.914], [6.062, 0.871, 11.739], [1.023, 5.557, 10.415], [4.799, 9.484, 13.342], [1.552, 7.209, 12.297], [6.092, 7.44, 10.752], [8.045, 9.849, 14.382], [9.834, 7.623, 13.54], [10.198, 4.971, 9.708], [6.342, 1.71, 7.665], [2.511, 9.424, 8.488], [1.383, 8.343, 5.979], [8.274, 7.099, 16.443], [2.467, 2.821, 7.426], [5.47, 8.047, 7.359], [5.261, 2.635, 6.849], [6.743, 3.48, 11.423], [9.355, 0.16, 6.615], [1.267, 4.969, 6.629], [10.402, 2.577, 6.54], [9.43, 6.233, 9.015], [3.481, 10.419, 5.83], [10.253, 1.352, 8.79], [1.626, 10.195, 9.57], [5.386, 6.58, 9.557], [2.72, 5.62, 6.309], [6.049, 0.313, 16.339], [9.178, 4.122, 10.623], [6.038, 1.917, 9.266], [5.523, 8.941, 10.86], [3.122, 1.723, 11.555], [7.583, 8.795, 6.03], [6.082, 9.27, 6.495], [5.858, 2.226, 10.842], [5.022, 10.096, 11.858], [9.036, 7.69, 9.569], [2.229, 6.995, 5.545], [0.626, 9.56, 12.865], [9.071, 9.065, 6.686], [2.196, 9.582, 5.26], [10.156, 0.704, 11.149], [1.453, 8.596, 7.585], [3.56, 4.339, 5.642], [7.628, 7.618, 10.323], [3.37, 10.364, 7.47], [10.054, 8.174, 10.764], [4.518, 7.212, 8.367], [3.714, 2.834, 6.329], [8.763, 3.119, 13.105], [8.09, 5.54, 12.522], [10.157, 0.426, 12.716], [8.218, 4.051, 11.918], [7.546, 2.886, 16.65], [0.732, 0.975, 9.995], [4.327, 2.735, 11.106], [3.457, 1.497, 5.399], [0.527, 9.183, 20.642], [4.031, 1.409, 20.85], [6.39, 5.498, 14.749], [8.642, -0.086, 12.998], [2.088, 3.987, 14.854], [7.53, -0.063, 22.23], [4.016, 0.128, 18.265], [7.526, 9.182, 20.643], [7.154, 0.309, 17.514], [6.498, 5.177, 17.645], [10.496, 0.414, 17.85], [5.778, 6.344, 22.661], [10.112, 6.05, 16.807], [4.029, -0.065, 22.229], [0.808, 2.786, 17.813], [7.543, 6.919, 18.254], [2.753, 5.575, 16.075], [2.278, 7.774, 21.126], [9.279, 2.527, 21.146], [9.276, 3.901, 22.615], [2.279, 1.087, 22.666], [7.609, 3.691, 18.562], [5.778, 7.774, 21.126], [0.359, 9.119, 18.611], [4.016, 2.05, 18.167], [8.887, 1.124, 16.825], [5.989, 3.988, 15.982], [4.096, 8.686, 18.334], [4.203, 8.365, 14.882], [7.527, 5.193, 22.24], [4.028, 5.194, 22.24], [3.865, 6.369, 14.399], [9.277, 6.342, 22.661], [5.777, 9.148, 22.593], [5.051, 1.632, 16.238], [2.276, 3.901, 22.615], [5.779, 2.525, 21.147], [2.307, 2.52, 19.081], [5.812, 7.791, 18.912], [2.362, 1.946, 16.691], [0.528, 5.193, 22.239], [4.08, 4.025, 16.697], [4.026, 3.933, 20.661], [0.529, -0.063, 22.229], [9.305, 2.527, 18.692], [10.172, 2.551, 16.104], [1.168, 6.603, 15.363], [0.527, 3.935, 20.659], [5.778, 3.902, 22.614], [7.528, 3.935, 20.66], [0.21, 8.092, 16.928], [0.528, 1.412, 20.85], [9.281, 9.146, 22.594], [2.277, 6.343, 22.659], [9.336, 9.962, 15.441], [4.028, 6.657, 20.844], [0.527, 6.656, 20.842], [9.278, 7.772, 21.126], [8.933, 5.336, 18.365], [1.17, 4.774, 17.353], [2.28, 2.526, 21.146], [9.279, 1.086, 22.668], [7.528, 6.656, 20.843], [7.53, 1.411, 20.852], [4.939, 3.483, 14.217], [9.413, 5.139, 15.18], [3.305, 2.464, 14.958], [5.781, 1.086, 22.668], [2.279, 9.148, 22.594], [3.154, 5.137, 12.009], [9.224, 7.97, 18.988], [4.023, 9.182, 20.641], [2.912, 1.822, 13.148], [7.324, 8.426, 14.24], [3.689, 7.311, 16.781], [0.28, 1.516, 13.681], [10.432, 3.471, 14.176], [4.814, 5.189, 13.038], [2.464, 9.202, 15.04], [8.062, 6.512, 14.254], [5.232, 9.392, 16.315], [0.634, 8.561, 15.024], [2.196, 8.279, 18.928], [5.816, 2.682, 18.935]]}, "run_times": ["melt and quench of 2 cells with the learned potential PET-MAD, 64 runs (156 atoms): 1,876 to 5,556 s each on 4 vCPUs (AMD EPYC, Intel Xeon).", "r²SCAN relaxation, 128 runs (156 atoms): 100 to 693 s each on 16 vCPUs (AMD EPYC, Intel Xeon).", "HSE06 single point, 4 runs (156 atoms): 367 to 879 s each on 16 vCPUs (AMD EPYC, Intel Xeon)."]}